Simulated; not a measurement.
{"formula": "Ba2SmInSe5", "space_group": "Cmc2_1", "property": "the gap and the moments in a hybrid functional", "method": {"name": "a hybrid functional, starting from the crystal as relaxed in r²SCAN+rVV10", "program": "dft", "settings": {"hybrid": "PBE0"}, "run_in": "PBE0", "as_run": ["The DFT code calculated the crystal as relaxed in r²SCAN+rVV10, with no atom moved, in PBE0, which has 25% exact exchange at every range, with the rest of exchange and correlation from PBE."], "in_general": "Bands and any moments are made self-consistent in the hybrid from the ground state's magnetic order, with atoms held and without spin–orbit coupling. The less a crystal screens, the more exact exchange it needs. In our tests against 125 nonmagnetic solids' measured gaps, HSE06 was mostly nearer where PBE0 gave under 5 eV, which averaged 0.5 too wide. PBE0 was nearer above. Beyond 6.5 eV both fell short. The DFT code gives the levels and the moments, and our own scripts find the band edges among them.", "caveats": ["The 4f electrons of Sm are held in the core, so these bands lack their levels, some of which may really lie inside a gap.", "Our PAW files hold the 4f electrons of Sm in the core, as those of a trivalent ion, so its 4f moments and levels are left out unless a method treats that shell by name."]}, "notes": ["The DFT code calculated the crystal as relaxed in r²SCAN+rVV10, with no atom moved, in PBE0, which has 25% exact exchange at every range, with the rest of exchange and correlation from PBE.", "The 4f electrons of Sm are held in the core, so these bands lack their levels, some of which may really lie inside a gap."], "values": {"band_gap_by_PBE0_in_eV": 2.62}, "structure": {"cell": {"a": 4.302, "b": 18.905, "c": 13.325}, "sites": [["Ba", "4a", 0, 0.1164, 0], ["Ba", "4a", 0, 0.1312, 0.3675], ["Sm", "4a", 0, 0.211, 0.6646], ["In", "4a", 0, 0.4486, 0.2449], ["Se", "4a", 0, 0.0481, 0.6322], ["Se", "4a", 0, 0.2909, 0.021], ["Se", "4a", 0, 0.3143, 0.3158], ["Se", "4a", 0, 0.3588, 0.6813], ["Se", "4a", 0, 0.4948, 0.9166]], "relaxed_in": "r²SCAN+rVV10", "starting_structure": "a measured one from the Crystallography Open Database"}, "notes_on_the_results": {"notes": ["Band gap (PBE0): 2.62 eV, direct, at Γ. r²SCAN+rVV10's own gap is 1.51 eV, and direct."]}, "run_times": {"this_calculation": ["PBE0 single point with band energies (18 atoms, 20 k-points, bands at 2 k-points): 2.5 min on 32 vCPUs (AMD EPYC)."]}}